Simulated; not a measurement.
{"series": "Al(EtCp)I* → Al(EtCp)* + I* (EtCp is ethylcyclopentadienyl, C7H9), on the clean faces of conductors", "what_changes": "the face", "about": "These values are gathered from the members' own records, and the series may have further members that aren't given here. A pair of members is compared in the methods that have both. The methods disagree on it if two put it in opposite orders, each by more than any stated margin, and it's otherwise too close to tell if one is within that margin. Signs are counted likewise. A percentage is null where the mean size is within the margin. Agreement between methods doesn't show that they're right.", "quantities": [{"quantity": "the reaction's energy, in eV", "methods_and_checks": ["Plane-wave PAW DFT. rev-vdW-DF2 made the structures and vibrations, from starts that learned potentials proposed, and r²SCAN+rVV10, optB88-vdW and RPBE are single points on those structures. optB88-vdW is close kin to rev-vdW-DF2, so their agreement shows little, and RPBE has no dispersion, so it binds large fragments too weakly. A star marks what is adsorbed. Each fragment is alone in its cell on a clean face, where a film that grows is crowded and rough. Energies are electronic, with no zero-point energy unless they say so. Against 9 binding energies of H, O and small molecules on Ru, Rh and Ir, derived from measurements, the mean absolute error was 0.33 eV (29% of the mean size) in rev-vdW-DF2, 0.49 (43%) in r²SCAN+rVV10, 0.33 (29%) in optB88-vdW and 0.29 (25%) in RPBE. In rev-vdW-DF2, all of them were too strong. RPBE's error is mostly that of NH₃ and two alkanes, which it binds too weakly or not at all. In rev-vdW-DF2, 7 differences between them of over 0.2 eV (0.61 on average) were 25% off, and 100% had the right sign. So rev-vdW-DF2 missed our pass mark (0.2 eV and 25%, with differences under 50% off and 85% right in sign). Trends between faces are barely tested. No measured case had a halogen, a precursor or a large ligand, or was on Mo or a compound. In all 26 whole reactions that were checked against tabulated enthalpies (of metal halides, carbonyls and RuO₄), all four methods put the way from the gaseous precursor to the film too far uphill, by a mean 1.6 to 1.9 eV a molecule (47% to 57% of the mean size). Their spread doesn't show this error, and how it's shared among the steps is unknown."], "members": [{"member": "CoAl(110)", "note": "Al(EtCp)I* has a ring that lies on the slab, and holds its Al by only one carbon, so it's well on the way to splitting.", "rev-vdW-DF2": -0.43, "r²SCAN+rVV10": -0.39, "optB88-vdW": -0.53, "RPBE": -0.98}, {"member": "IrAl(110)", "note": "Al(EtCp)I* has a ring that lies on the slab, and holds its Al by only one carbon, so it's well on the way to splitting.", "rev-vdW-DF2": -0.14, "r²SCAN+rVV10": -0.1, "optB88-vdW": -0.26, "RPBE": -0.75}, {"member": "NiAl(100)", "note": "Al(EtCp)I* has a ring that lies on the slab, and holds its Al by only one carbon, so it's well on the way to splitting. Al(EtCp)* has a ring that lies on the slab, and holds its Al by only one carbon, so it's well on the way to splitting.", "rev-vdW-DF2": -0.33, "r²SCAN+rVV10": -0.35, "optB88-vdW": -0.32, "RPBE": -0.38}, {"member": "NiAl(110)", "rev-vdW-DF2": -0.53, "r²SCAN+rVV10": -0.77, "optB88-vdW": -0.42, "RPBE": -0.7}, {"member": "Ni₂Al₃(10-11)", "rev-vdW-DF2": -0.28, "r²SCAN+rVV10": -0.31, "optB88-vdW": -0.24, "RPBE": -0.81}], "agreement": {"margin": 0.05, "all methods but RPBE": {"on_each_member's_sign": {"agree": 5, "disagree": 0}, "on_each_pair's_order": {"agree": 6, "disagree": 1, "too_close_to_tell": 3}}, "all methods": {"on_each_member's_sign": {"agree": 5, "disagree": 0}, "on_each_pair's_order": {"agree": 3, "disagree": 4, "too_close_to_tell": 3}}, "r²SCAN+rVV10 against rev-vdW-DF2": {"on_each_member's_sign": {"agree": 5, "disagree": 0}, "on_each_pair's_order": {"agree": 8, "disagree": 0, "too_close_to_tell": 2}, "mean_difference": -0.042, "mean_absolute_difference_as_percent_of_the_mean_size": 21.6, "mean_absolute_difference_in_changes_between_members_as_percent_of_their_mean_size": 67.7}, "optB88-vdW against rev-vdW-DF2": {"on_each_member's_sign": {"agree": 5, "disagree": 0}, "on_each_pair's_order": {"agree": 7, "disagree": 1, "too_close_to_tell": 2}, "mean_difference": -0.012, "mean_absolute_difference_as_percent_of_the_mean_size": 22.2, "mean_absolute_difference_in_changes_between_members_as_percent_of_their_mean_size": 64.5}, "RPBE against rev-vdW-DF2": {"on_each_member's_sign": {"agree": 5, "disagree": 0}, "on_each_pair's_order": {"agree": 5, "disagree": 3, "too_close_to_tell": 2}, "mean_difference": -0.382, "mean_absolute_difference_as_percent_of_the_mean_size": 111.7, "mean_absolute_difference_in_changes_between_members_as_percent_of_their_mean_size": 161.3}}}, {"quantity": "the barrier, as the rise from the reactants to the highest of them, the top and the products, in eV", "methods_and_checks": ["Plane-wave PAW DFT. rev-vdW-DF2 made the structures and vibrations, from starts that learned potentials proposed, and r²SCAN+rVV10, optB88-vdW and RPBE are single points on those structures. optB88-vdW is close kin to rev-vdW-DF2, so their agreement shows little, and RPBE has no dispersion, so it binds large fragments too weakly. A star marks what is adsorbed. Each fragment is alone in its cell on a clean face, where a film that grows is crowded and rough. Energies are electronic, with no zero-point energy unless they say so. Against 15 barriers of small molecules on Ru, Rh, Ir and NiAl, derived from measurements (three are those of functionals that match molecular beams, one of them RPBE), the mean absolute error was 0.41 eV (46% of the mean size) in rev-vdW-DF2, 0.50 (55%) in r²SCAN+rVV10, 0.35 (39%) in optB88-vdW and 0.16 (18%) in RPBE. On average rev-vdW-DF2 put the 7 from the gas 0.56 eV (77%) too low, the 5 splittings on the surface 0.29 eV (31%) too low and the 3 recombinations 0.28 eV (22%) too high. In rev-vdW-DF2, 29 differences between them of over 0.2 eV (0.87 on average) were 58% off, and 86% had the right sign. So rev-vdW-DF2 missed our pass mark (0.2 eV and 25%, with differences under 50% off and 85% right in sign). RPBE met it. Trends between faces are barely tested. No measured case had a halogen, a precursor or a large ligand, or was on Mo or a silicide. In all 26 whole reactions that were checked against tabulated enthalpies (of metal halides, carbonyls and RuO₄), all four methods put the way from the gaseous precursor to the film too far uphill, by a mean 1.6 to 1.9 eV a molecule (47% to 57% of the mean size). Their spread doesn't show this error, and how it's shared among the steps is unknown."], "members": [{"member": "CoAl(110)", "note": "Al(EtCp)I* has a ring that lies on the slab, and holds its Al by only one carbon, so it's well on the way to splitting. ", "rev-vdW-DF2": 0.49, "r²SCAN+rVV10": 0.62, "optB88-vdW": 0.53, "RPBE": 0.8}, {"member": "IrAl(110)", "note": "On the lowest proposed path DFT found no saddle, and its start relaxed straight to the products. Al(EtCp)I* has a ring that lies on the slab, and holds its Al by only one carbon, so it's well on the way to splitting. ", "r²SCAN+rVV10": 0.67, "optB88-vdW": 0.36, "RPBE": 0.08}, {"member": "NiAl(100)", "note": "Al(EtCp)I* has a ring that lies on the slab, and holds its Al by only one carbon, so it's well on the way to splitting. Al(EtCp)* has a ring that lies on the slab, and holds its Al by only one carbon, so it's well on the way to splitting. ", "rev-vdW-DF2": 0.15, "r²SCAN+rVV10": 0.15, "optB88-vdW": 0.18, "RPBE": 0.18}, {"member": "NiAl(110)", "note": "In DFT a rough band between a minimum of the reactants and one of the products showed no saddle above both, so the top is the highest minimum on it.", "rev-vdW-DF2": 0.0, "r²SCAN+rVV10": 0.0, "optB88-vdW": 0.0, "RPBE": 0.0}, {"member": "Ni₂Al₃(10-11)", "rev-vdW-DF2": 0.06, "r²SCAN+rVV10": 0.06, "optB88-vdW": 0.07, "RPBE": 0.08}]}]}